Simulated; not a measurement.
{"formula": "Ba3Ce2(CO3)5F2", "space_group": "C2/m", "property": "a calculation that gave no result", "of": {"calculation": "a slab", "settings": {"faces": 3, "most_electrons": 3000, "hybrid_electrons": 1650, "states": true, "thickness": 12, "hybrid": true}, "face": "(4 0 -1)"}, "method": {"name": "a slab, for the crystal as relaxed in r²SCAN+U (U = 1 eV on Ce)", "program": "dft"}, "notes": ["The remaining notes are on the crystal's structure and ground state.", "In our tests on UO₂, CeO₂ and CeF₃, the gap in r²SCAN+U was about 1 to 3 eV too narrow (against the measured gaps in Chen and Kaltsoyannis, J. Phys. Chem. C 126, 11426, 2022; Lukens et al., Chemical Science, 2023; and Itoh et al., Journal of Luminescence, 2009).", "r²SCAN+U can choose the wrong magnetic order, or give one to a crystal that really has none."], "caution": "The crystal's structure or ground state is in some doubt; see the notes after the results.", "structure": {"cell": {"a": 21.415, "b": 5.088, "c": 13.222, "beta": 94.74}, "sites": [["Ba", "2a", 0, 0, 0], ["Ba", "2d", 0, 0.5, 0.5], ["Ba", "4i", 0.1858, 0, 0.5952], ["Ba", "4i", 0.3076, 0, 0.8992], ["Ce", "4i", 0.1004, 0, 0.3148], ["Ce", "4i", 0.395, 0, 0.2116], ["C", "4i", 0.0411, 0, 0.7006], ["C", "4i", 0.15, 0, 0.9601], ["C", "4i", 0.2543, 0, 0.2243], ["C", "4i", 0.3392, 0, 0.598], ["C", "4i", 0.4516, 0, 0.8535], ["O", "4i", 0.0992, 0, 0.7344], ["O", "4i", 0.1943, 0, 0.2196], ["O", "4i", 0.2055, 0, 0.0032], ["O", "4i", 0.3976, 0, 0.6319], ["O", "4i", 0.4904, 0, 0.1139], ["O", "8j", 0.0121, 0.2188, 0.6869], ["O", "8j", 0.0781, 0.2809, 0.1593], ["O", "8j", 0.1208, 0.2186, 0.9413], ["O", "8j", 0.1893, 0.2799, 0.4158], ["O", "8j", 0.2149, 0.2829, 0.7757], ["F", "4i", 0.0727, 0, 0.4846], ["F", "4i", 0.3754, 0, 0.3876]], "relaxed_in": "r²SCAN+U (U = 1 eV on Ce)", "starting_structure": "a calculated one from the Materials Project"}, "ground_state": {"method": "r²SCAN+U", "program": "dft", "energy_above_hull_meV_per_atom": 1, "magnetic_order": "ferromagnetic", "kind_of_order_is_decided_in_this_method": false}, "notes_on_the_results": {"notes": ["The slab of (4 0 -1) gave no values. A run needed more time or memory than it was given.", "The remaining notes are on the crystal's structure and ground state.", "The magnetic order is undecided, since the lowest states are too close to rank with confidence."]}, "run_times": {"this_calculation": ["The learned potential PET-OMat, first guess at the structure, which DFT may not use (54 atoms): 16 s on 4 vCPUs (Intel Xeon).", "The learned potential PET-OMat, screening and relaxations of candidate slabs, 5 runs: from 7 s (at most 96 atoms) to 20 min (at most 200 atoms, 10 faces) on 16 vCPUs (AMD EPYC), summing to 31 min.", "r²SCAN+U single point (108 atoms, 8 k-points, spin-polarised, cell with vacuum): 24 min on 32 vCPUs (Intel Xeon).", "r²SCAN+U single point, 4 runs (spin-polarised): from 73 s (54 atoms, 8 k-points, cell with vacuum) to 16 min (108 atoms, 8 k-points, cell with vacuum) on 16 vCPUs, summing to 25 min.", "r²SCAN+U relaxation in a fixed cell, 3 runs (spin-polarised): from 9.3 min (54 atoms, 16 k-points, 7 steps) to 2.4 h (108 atoms, 8 k-points, cell with vacuum, 12 steps) on 16 vCPUs, summing to 3.0 h.", "r²SCAN+U single point with band energies (108 atoms, 8 k-points, bands at 22 k-points, spin-polarised, cell with vacuum): 23 min on 32 vCPUs (Intel Xeon).", "r²SCAN+U single point with band energies (54 atoms, 10 k-points, bands at 1 k-point, spin-polarised): 52 s on 16 vCPUs (AMD EPYC).", "HSE06 single point with band energies (54 atoms, 10 k-points, bands at 3 k-points, spin-polarised): 47 min on 32 vCPUs (Intel Xeon).", "HSE06 single point (54 atoms, 6 k-points, spin-polarised, cell with vacuum): 4.3 h on 16 vCPUs (Intel Xeon).", "r²SCAN+U single point, with its SCF unconverged, 6 runs (spin-polarised, cell with vacuum): from 72 min to 4.4 h (both of those: 162 atoms, 8 k-points) on 32 vCPUs, summing to 18 h.", "r²SCAN+U single point, out of memory, 3 runs (spin-polarised, cell with vacuum): from 14 s (216 atoms, 4 k-points) to 19 s (162 atoms, 8 k-points) on 32 vCPUs (Intel Xeon), summing to 48 s.", "Together these used 752 vCPU-hours."]}}